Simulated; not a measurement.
{"formula": "Ba5Hf4S13", "space_group": "I4/mmm", "property": "lattice thermal conductivity", "of": {"temperature_K": 300}, "method": {"name": "harmonic phonons by finite displacements in r²SCAN+rVV10", "program": "Our DFT code for the forces and phonopy 4.13 for the interpolation, with our own scripts for the force constants and sums", "known_error": "In our tests of r²SCAN, 11 of 136 crystals with a measured structure had an imaginary mode, and in 7 crystals whose lowest mode was at 20i to 73i cm⁻¹, VASP's lay within 9 cm⁻¹ of it."}, "notes": ["Wavevectors q are in the reciprocal axes of the conventional cell.", "The values leave out spin–orbit coupling."], "caution": "The crystal's structure or ground state is in some doubt; see the notes after the results.", "values": {"conductivity_W_per_m_K": null}, "structure": {"cell": {"a": 4.965, "c": 45.407}, "sites": [["Ba", "2a", 0, 0, 0], ["Ba", "4e", 0, 0, 0.1072], ["Ba", "4e", 0, 0, 0.211], ["Hf", "4e", 0, 0, 0.3339], ["Hf", "4e", 0, 0, 0.4449], ["S", "2b", 0, 0, 0.5], ["S", "4e", 0, 0, 0.2792], ["S", "4e", 0, 0, 0.3903], ["S", "8g", 0, 0.5, 0.0546], ["S", "8g", 0, 0.5, 0.1632]], "relaxed_in": "r²SCAN+rVV10", "starting_structure": "a calculated one from the Materials Project"}, "ground_state": {"method": "r²SCAN+rVV10", "program": "our DFT code", "energy_above_hull_meV_per_atom": 14, "magnetic_order": "none"}, "notes_on_the_results": {"notes": ["No conductivity was calculated, since the Boltzmann equation needs every phonon to be real.", "There are imaginary modes at 2 of the 4 wavevectors that were calculated. The lowest calculated mode is 88i cm⁻¹ at q = (1/2, 1/2, 0). It has 100% of its kinetic energy on S, and moves the atoms mostly perpendicular to c. S moves furthest. So the crystal would distort at 0 K, unless zero-point motion prevents it. Heat can make such a structure stable, which harmonic phonons can't show.", "The remaining notes are on the crystal's structure and ground state.", "At its size, the gap in r²SCAN+rVV10 is typically 20 to 40% too narrow, by our tests, and can be under half the real one."]}, "run_times": {"this_property": ["Our DFT code, r²SCAN+rVV10 single point, 65 runs: from 23 s to 4.7 min (both of those: 22 atoms, 200 k-points) on 16 vCPUs (AMD EPYC), summing to 2.7 h.", "Our DFT code, r²SCAN DFPT permittivity and Born charges with their ground state (22 atoms, 49 k-points, 121-point k-mesh for the density and further k-points of its own for the field's response): 3.0 min on 16 vCPUs (AMD EPYC).", "phonopy, phonon spectrum and thermal properties from given force constants (22 atoms): 8 s on 4 vCPUs (Intel Xeon).", "phonopy, phonon density of states from given force constants (22 atoms): 2 s on 4 vCPUs (Intel Xeon).", "Together these used 44 vCPU-hours."]}}